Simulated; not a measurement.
{"formula": "TiNbPt6", "space_group": "P4/mmm", "property": "Bader charges", "method": {"name": "r²SCAN, with Bader's analysis of the density", "program": "our DFT code", "known_error": "In our tests on over 100 crystals, our DFT code's and VASP's mean charges of an element differed by 0.01 e in the median, and by about 0.3 e at most, in perchlorates, where our DFT code's match a calculation with all the electrons."}, "notes": ["A Bader charge is not an oxidation state: in a salt it's usually smaller, and in an alloy it also counts how the atoms share the space.", "Our own script averages the atoms' charges, and gives any maximum of the density on a bond between two like atoms of a non-metal or metalloid to those atoms.", "Electrons between the atoms, as in an electride, count as an atom's unless the density has a maximum there.", "The values leave out spin–orbit coupling."], "caution": "The crystal's structure or ground state is in some doubt; see the notes after the results.", "structure": {"cell": {"a": 3.948, "c": 7.901}, "sites": [["Ti", "1a", 0, 0, 0], ["Nb", "1b", 0, 0, 0.5], ["Pt", "1c", 0.5, 0.5, 0], ["Pt", "1d", 0.5, 0.5, 0.5], ["Pt", "4i", 0, 0.5, 0.2483]], "relaxed_in": "r²SCAN", "starting_structure": "a calculated one from the Alexandria database"}, "values": {"mean_charges_e": {"Ti": 1.67, "Nb": 1.68, "Pt": -0.56}, "mean_basin_volumes_Å3": {"Ti": 9.0, "Nb": 11.7, "Pt": 17.1}}, "ground_state": {"method": "r²SCAN", "program": "our DFT code", "energy_above_hull_meV_per_atom": 80, "magnetic_order": "antiferromagnetic", "kind_of_order_is_decided_in_this_method": false}, "notes_on_the_results": {"notes": ["The remaining notes are on the crystal's structure and ground state.", "The magnetic order is undecided, since the lowest states are too close to rank with confidence. DFT often gives a metal weak moments that the real one lacks, so this one's may not be real."]}, "run_times": {"this_property": ["Our DFT code, r²SCAN single point with Bader charges (16 atoms, 392 k-points, spin-polarised): 73 s on 16 vCPUs (Intel Xeon)."]}}